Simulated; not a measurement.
{"formula": "Ca2YRuO6", "space_group": "P2_1/c", "property": "Mössbauer parameters", "of": {"nucleus": "99Ru"}, "method": {"name": "r²SCAN", "program": "dft", "known_error": "In our tests its isomer shifts missed 11 measured ones by 0.06 mm/s on average, of a range of 1.9."}, "notes": ["The parameters are for atoms at rest. Velocities are for the γ ray of 89.4 keV. The coupling is eQVzz, for the excited level's tabulated quadrupole moment Q of +231 mb (Stone, IAEA, INDC(NDS)-0833, 2021).", "The hyperfine field rests on the calculated magnetic order, leaves out its orbital and dipolar parts, which can be as large, and isn't given as a value. In our tests on two oxides, with parallel spins, it was 0.9 and 2.9 times the measured one.", "The isomer shift is against Ru metal, from the density at the nucleus by a straight line that is fitted to the measured shifts of 11 sites. Four of those are complex ions, which we calculated in salts of our own choice. We haven't compared this nucleus's calculated couplings with measured ones.", "The gradients are those of the magnetic state, whose order, uneven filling of the orbitals or slight distortion can give a site a gradient or an asymmetry that the structure's symmetry forbids.", "The gradient at Ru depends on how its open d shell is filled, which spin–orbit coupling, left out here, can change. In our tests on four salts of Fe with nearly degenerate d orbitals, the splittings were mostly 1.6 to 3 times too large.", "The remaining notes are on the crystal's structure and ground state.", "r²SCAN can choose the wrong magnetic order, or give one to a crystal that really has none."], "caution": "The crystal's structure or ground state is in some doubt; see the notes after the results.", "values": {"sites": {"Ru": {"isomer_shift_mm_per_s": 0.07, "quadrupole_coupling_mm_per_s": -0.11, "Vzz_1e21_V_per_m2": -1.46, "asymmetry": 0.71, "contact_hyperfine_field_T": null}}}, "structure": {"cell": {"a": 5.54, "b": 5.765, "c": 9.664, "beta": 124.46}, "sites": [["Ca", "4e", 0.2653, 0.0569, 0.7486], ["Y", "2a", 0, 0, 0], ["Ru", "2d", 0.5, 0, 0.5], ["O", "4e", 0.159, 0.0442, 0.2686], ["O", "4e", 0.269, 0.6851, 0.0539], ["O", "4e", 0.3838, 0.2178, 0.0624]], "relaxed_in": "r²SCAN", "starting_structure": "a calculated one from the Alexandria database"}, "ground_state": {"method": "r²SCAN", "program": "dft", "energy_above_hull_meV_per_atom": 8, "magnetic_order": "antiferromagnetic"}, "notes_on_the_results": {"notes": ["At Ru the calculation gives a contact hyperfine field of size 50.2 T.", "By Löwdin's projections, Ru's d orbitals hold 5.92 electrons, and dxy + dx²−y² − (dxz + dyz)/2 − dz² is 0.00, with z along the axis of Vzz. These counts move charge from anions to cations, so they compare only between sites with like neighbours, and to about 0.03 electron. A positive imbalance makes Vzz more positive, but uneven p orbitals, which aren't counted, often outweigh it.", "The remaining notes are on the crystal's structure and ground state.", "Without a U, the gap in r²SCAN of a compound with moments on an open d shell can be several times too narrow.", "The ground state leaves out spin–orbit coupling, which is strong on Ru, and can change or remove the moments, and with them the order and any gap."]}, "run_times": {"this_property": ["r²SCAN single point with electric field gradients (40 atoms, 96 k-points, spin-polarised): 97 s on 16 vCPUs (AMD EPYC).", "r²SCAN single point (40 atoms, 96 k-points, spin-polarised): 2.2 min on 16 vCPUs (AMD EPYC).", "Together these used 61 vCPU-minutes."]}}